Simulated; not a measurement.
{"formula": "BaCrV2O8", "space_group": "P-3m1", "property": "altermagnetism and spin splitting", "method": {"name": "r²SCAN+U (U = 1 eV on Cr and 1 eV on V)", "program": "dft", "known_error": "Its classing of a given order agreed with a second analysis for all 137 antiferromagnets in our tests, so it is as sure as the calculated order and structure."}, "notes": ["These values belong to the calculated collinear order, which may well not be the real one, and another order would have others.", "The remaining notes are on the crystal's structure and ground state.", "r²SCAN+U can choose the wrong magnetic order, or give one to a crystal that really has none."], "values": {"is_altermagnet": false, "largest_spin_moment_within_a_sphere_μB": 1.66}, "structure": {"cell": {"a": 5.452, "c": 7.039}, "sites": [["Ba", "1a", 0, 0, 0], ["Cr", "1b", 0, 0, 0.5], ["V", "2d", "1/3", "2/3", 0.2662], ["O", "2d", "1/3", "2/3", 0.032], ["O", "6i", 0.1588, 0.8412, 0.3379]], "relaxed_in": "r²SCAN+U (U = 1 eV on Cr and 1 eV on V)", "starting_structure": "a calculated one from the Alexandria database"}, "ground_state": {"method": "r²SCAN+U", "program": "dft", "energy_above_hull_meV_per_atom": 53, "magnetic_order": "antiferromagnetic"}, "notes_on_the_results": {"notes": ["In the calculated order, spins are opposed in 2/3 of the Cr–Cr pairs at 5.45 Å and in all at 7.04 Å. The real crystal's pattern can be another.", "It isn't an altermagnet, since a translation takes one spin's atoms to the other's, which makes the two spins' bands the same at every k-point. None of the orders that were searched is one.", "The remaining notes are on the crystal's structure and ground state.", "In our tests on oxides of tetravalent or pentavalent Cr, so narrow a gap in r²SCAN with a U was typically a quarter of HSE06's. So it may be several times too narrow, though the only one that we could set against measurement was too wide."]}}